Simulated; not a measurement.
{"formula": "Sc6Te2S", "space_group": "C2/m", "property": "electric field gradients and quadrupole couplings", "method": {"name": "r²SCAN", "program": "dft", "known_error": "In our tests on 74 crystals, 83 quadrupole couplings of various elements lay typically 10% from the measured ones, and within 25% four times in five, though small ones can be far off."}, "notes": ["The gradients are for atoms at rest. Vzz is the tensor's principal value of largest size. A coupling is the size of eQVzz/h, for the isotope's tabulated quadrupole moment Q (Stone, IAEA, INDC(NDS)-0833, 2021). A site's number counts its element's sites in the structure's order.", "Spin–orbit coupling is left out, which can move the gradients at and beside Te. In our tests it moved some heavy elements' by next to nothing, and Bi's in Bi₂Se₃ by over half."], "caution": "Some of these results are doubtful; see the notes after them.", "values": {"sites": {"Sc1": {"Vzz_1e21_V_per_m2": 3.44, "asymmetry": 0.11, "Vzz_axis": "along a", "isotope": "45Sc", "quadrupole_coupling_size_MHz": 18.3, "highest_NQR_line_MHz": 3.91}, "Sc2": {"Vzz_1e21_V_per_m2": 1.06, "asymmetry": 0.52, "Vzz_axis": "at 74° to its shortest bond (to S)", "isotope": "45Sc", "quadrupole_coupling_size_MHz": 5.62, "highest_NQR_line_MHz": 1.17}, "Sc3": {"Vzz_1e21_V_per_m2": -1.37, "asymmetry": 0.55, "Vzz_axis": "at 75° to its shortest bond (to Te)", "isotope": "45Sc", "quadrupole_coupling_size_MHz": 7.31, "highest_NQR_line_MHz": 1.52}, "Te": {"Vzz_1e21_V_per_m2": -10.7, "asymmetry": 0.05}, "S": {"Vzz_1e21_V_per_m2": -1.34, "asymmetry": 0.27, "isotope": "33S", "quadrupole_coupling_size_MHz": 2.25, "highest_NQR_line_MHz": 1.14}}}, "structure": {"cell": {"a": 11.464, "b": 3.805, "c": 9.116, "beta": 92.36}, "sites": [["Sc", "4i", 0.0506, 0, 0.2759], ["Sc", "4i", 0.3637, 0, 0.0516], ["Sc", "4i", 0.3646, 0, 0.4578], ["Te", "4i", 0.2486, 0, 0.7501], ["S", "2a", 0, 0, 0]], "relaxed_in": "r²SCAN", "starting_structure": "a guess, made by putting other elements into another crystal's structure, and relaxing or resizing it with learned potentials"}, "ground_state": {"method": "r²SCAN", "program": "dft", "energy_above_hull_meV_per_atom": 2, "magnetic_order": "none"}, "notes_on_the_results": {"notes": ["At Te and S, a coarser mesh of k-points may change the gradient by up to a quarter, or by 0.04 × 10²¹ V/m² where it is small."]}, "run_times": {"this_property": ["r²SCAN single point with electric field gradients, 2 runs (9 atoms): 19 s (960 k-points) and 34 s (2,100 k-points) on 16 vCPUs (AMD EPYC)."]}}